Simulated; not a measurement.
{"formula": "HfVMn", "space_group": "Imma", "property": "relaxed structure and formation energy", "method": {"name": "r²SCAN", "program": "dft", "known_error": "On magnetic metals in our tests, it missed measured formation enthalpies by 0.08 eV per atom and volumes by 2% on average. Its competing phases and elements may have used any of our builds. Put on one zero, their energies agreed within 0.13 meV per atom in nine of ten, but about one magnetic run in fifty ended in another state."}, "notes": ["A learned potential took the relaxation's first steps, and DFT finished it. No distortion of lower symmetry was looked for, except any that an order of spins or orbitals brings, so the crystal may be unstable against one.", "The values with spin–orbit coupling rest on a further run, with no atom moved and the spins started along c. All the others leave it out.", "The hull is built from a list of measured and predicted phases of these elements, in the same method. Most of those were relaxed by a learned potential and then loosely by DFT, which in a few left the potential's cell as it was.", "In our tests the cohesive energies of 22 transition metals missed by 0.4 eV per atom on average, and a compound carries its elements' errors in proportion.", "The states at the Fermi level are averaged over about 0.1 eV.", "The formation energy is relative to hcp Hf, bcc V and antiferromagnetic δ-Mn (lower in r²SCAN than its usual form).", "Our list of phases has no other structure of this formula, so none was compared.", "r²SCAN can give a metal moments that are too large, or that the real one lacks, and can choose the wrong order."], "structure": {"cell": {"a": 5.28, "b": 5.101, "c": 7.126}, "sites": [["Hf", "4e", 0, 0.25, 0.6237], ["V", "4a", 0, 0, 0], ["Mn", "4c", 0.25, 0.25, 0.25]], "relaxed_in": "r²SCAN", "before_relaxation": {"source": "a calculated one from the Open Quantum Materials Database", "space_group": "Imma", "cell": {"a": 5.01, "b": 5.105, "c": 7.016}, "sites": [["Hf", "4e", 0, 0.25, 0.622], ["V", "4a", 0, 0, 0], ["Mn", "4c", 0.25, 0.25, 0.25]]}}, "values": {"formation_energy_eV_per_atom": -0.188, "energy_above_hull_meV_per_atom": 0, "cohesive_energy_eV_per_atom": 4.94, "band_gap_eV": 0.0, "states_at_fermi_level_per_eV_per_atom": 0.4, "unenhanced_sommerfeld_coefficient_mJ_per_K2_per_mol_of_atoms": 0.94, "density_g_per_cm3": 9.84, "volume_Å3_per_atom": 16.0, "magnetic_order": "ferrimagnetic", "kind_of_order_is_decided_in_this_method": true, "net_moment_μB_per_formula_unit": 0.28, "formation_energy_with_spin_orbit_eV_per_atom": -0.192, "band_gap_with_spin_orbit_eV": 0.0, "states_at_fermi_level_with_spin_orbit_per_eV_per_atom": 0.41, "dimensions_of_bonding": 3, "is_polar": false, "nearest_neighbours_Å": {"V–V": 2.55, "V–Mn": 2.56, "Hf–V": 2.97}, "neighbours": {"Hf": "6 V (2 at 2.97 and 4 at 3.06 Å), 6 Mn (2 at 2.97 and 4 at 3.01 Å) and 4 Hf (2 at 3.10 and 2 at 3.20 Å)", "V": "2 V at 2.55 Å, 4 Mn at 2.56 Å and 6 Hf (2 at 2.97 and 4 at 3.06 Å) [icosahedron]", "Mn": "4 V at 2.56 Å, 2 Mn at 2.64 Å and 6 Hf (2 at 2.97 and 4 at 3.01 Å) [icosahedron]"}, "lowest_mixture_of_other_formulas": [{"formula": "VMn", "space_group": "Pm-3m", "share_of_atoms": 0.667, "formation_energy_eV_per_atom": -0.224, "structure_is_from": "the Materials Project"}, {"formula": "Hf", "share_of_atoms": 0.333}], "energy_above_that_mixture_meV_per_atom": -39}, "notes_on_the_results": {"notes": ["The relaxed crystal is itself among the listed phases, one from OQMD."]}, "run_times": {"relaxation_and_ground_state": ["The learned potential PET-OMat, first guess at the structure, which DFT may not use (6 atoms): 7 s on 4 vCPUs (AMD EPYC).", "r²SCAN single point, 2 runs (6 atoms, spin-polarised): 23 s (5×5×5 k-mesh) and 3.5 min (300 k-points, light settings) on 4 vCPUs (AMD EPYC).", "r²SCAN relaxation, 2 runs (spin-polarised, 7 steps): 16 s (6 atoms, 432 k-points) and 25 s (12 atoms, 200 k-points) on 16 vCPUs (AMD EPYC).", "r²SCAN single point, 14 runs (light settings): from 10 s (6 atoms, 7×7×7 k-mesh) to 59 s (12 atoms, 192 k-points, spin-polarised) on 4 vCPUs (AMD EPYC), summing to 6.2 min.", "r²SCAN single point, 6 runs (spin-polarised): from 11 s (6 atoms, 300 k-points, light settings) to 32 s (12 atoms, 192 k-points, light settings) on 16 vCPUs (AMD EPYC), summing to 1.9 min.", "r²SCAN single point with band energies (6 atoms, 10×10×10 k-mesh, bands at 371 k-points, spin-polarised): 21 s on 16 vCPUs (AMD EPYC).", "r²SCAN single point with density of states (6 atoms, 6×6×6 k-mesh, 12×12×12 k-mesh for the density of states, spin-polarised): 9 s on 16 vCPUs (AMD EPYC).", "r²SCAN+SOC single point with density of states (6 atoms, 6×6×6 k-mesh, 12×12×12 k-mesh for the density of states): 33 s on 16 vCPUs (AMD EPYC).", "Together these used 99 vCPU-minutes."]}}